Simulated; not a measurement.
{"formula": "SrSnF6", "space_group": "Fm-3m", "property": "point defect", "of": {"defect": "Al on Sn's site"}, "method": {"name": "HSE06 supercell at one k-point, with the atoms held where r²SCAN left them after a search in PBEsol, and corrected for its size", "program": "VASP 6.6.1, with our DFT code for the band gap and the permittivities, and pydefect 0.10.1 for the correction", "known_error": "Only two deep acceptors' levels were checked, which were 0.06 and 0.13 eV deeper than measured; it binds localised holes less deeply than our study in r²SCAN, by up to 2 eV in the widest gaps."}, "notes": ["Charges from +1 to −1 were calculated, in a supercell of 48 atoms whose images lie 10.7 Å apart. There, at one mean-value k-point, away from Γ, VASP relaxed twelve defect structures with PBEsol, and then, with r²SCAN, the best at each charge that the defect held. A relaxation stops, often at its first step in the second functional, once it is predicted to gain under 4 meV more in the first or 8 meV in the second, and that gain is counted. One that runs out of steps may have up to 50 meV left. The size correction (after Kumagai and Oba) uses a static permittivity of 4.3.", "Only the nearest neighbours are listed, so longer bonds may be left out.", "The remaining notes are on the crystal's structure and ground state.", "The gap of a halide in r²SCAN is typically 25 to 35% too narrow, by our tests."], "caution": "Some of these results are doubtful; see the notes after them.", "structure": {"cell": {"a": 8.756}, "sites": [["Sr", "4a", 0, 0, 0], ["Sn", "4b", 0.5, 0.5, 0.5], ["F", "24e", 0.275, 0, 0]], "relaxed_in": "r²SCAN", "starting_structure": "a calculated one, made by putting other elements into a structure from the Materials Project or the Crystallography Open Database and relaxing it with the learned potential PET-OMat"}, "values": {"host_band_gap_eV": 8.1, "stable_charges": [0, -1], "further_charges_may_be_stable": true, "transition_levels": [{"charges": "0/-1", "above_valence_band_eV": 2.3, "below_conduction_band_eV": 5.79}]}, "ground_state": {"method": "r²SCAN", "program": "our DFT code", "energy_above_hull_meV_per_atom": 16, "magnetic_order": "none"}, "notes_on_the_results": {"notes": ["VASP then ran HSE06 on two of the defect's structures and on the perfect cell, with the atoms held. Those are the states that were stable in r²SCAN or might become so, and the hybrid hasn't tested any other charge. The valence-band top is the perfect cell's highest level, moved by r²SCAN's step from its k-point to the true top, and the gap of 8.1 eV is HSE06's by our DFT code. These values leave out spin–orbit coupling, which hardly changes the ground state's gap.", "As the Fermi level rises through the gap, the defect's charge goes from 0 to −1. (0/−1) lies 2.30 eV above the valence-band top and 5.79 eV below the conduction-band bottom. No positive state was found to be stable in the gap (but no starting structure put a second hole into the first one's distortion).", "Counting from the valence-band top, the study from r²SCAN's energies, in the same gap, has (0/−1) at 4.08 eV. That study's energy at a charge of 0 isn't plain r²SCAN's, whose self-interaction tends to spread a carrier. The trapped hole's energy is taken from its orbital, as calculated in the same structure without that carrier.", "At a charge of −1, it has 6 F at 1.83 Å, where Sn had 6 F at 1.97 Å. At a charge of 0, with one unpaired electron and 98% of the atoms' spin on two F, it has 6 F at 1.75 to 1.91 Å, where Sn had 6 F at 1.97 Å.", "At a charge of 0, HSE06 leaves a force of 0.8 eV/Å, net of any in the perfect cell, on an atom, so that state might gain up to some tenths of an eV by relaxing. With self-interaction taken out, the study in r²SCAN traps a hole 4.08 eV from the valence-band top, at a charge of 0. Methods can differ by half an eV or more on such a carrier, even on one structure.", "HSE06 often makes so wide a gap too narrow, by a few tenths of an eV or, in the widest, by over 2 eV, so levels may lie further from one edge or both than is given, and one just inside the true gap may be missed.", "The remaining notes are on the crystal's structure and ground state.", "The crystal lies 16 meV per atom above another structure of this formula, one from our own calculations in space group P4_2/m."]}, "run_times": {"this_property": ["Our DFT code, HSE06 single point (8 atoms, 3×3×3 k-mesh): 7 s on 16 vCPUs (AMD EPYC).", "Our DFT code, r²SCAN single point with band energies (8 atoms, 5×5×5 k-mesh, bands at 4 k-points): 7 s on 4 vCPUs (AMD EPYC).", "Our DFT code, r²SCAN DFPT Γ-point phonons, permittivity and Born charges with their ground state (8 atoms, 4×4×4 k-mesh, further k-points of its own for the field's response): 36 s on 4 vCPUs (AMD EPYC).", "pydefect, finite-size charge corrections, 20 runs: 1 to 3 s each on 4 vCPUs (AMD EPYC), summing to 40 s.", "Its runs, timed or not, include those on the perfect crystal, and the semilocal search for the defect's structures."]}}